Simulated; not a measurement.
{"formula": "LiAgCl2", "space_group": "I-42d", "property": "electric field gradients and quadrupole couplings", "method": {"name": "r²SCAN", "program": "dft", "known_error": "In our tests on 74 crystals, 83 quadrupole couplings of various elements lay typically 10% from the measured ones, and within 25% four times in five, though small ones can be far off."}, "notes": ["The gradients are for atoms at rest. Vzz is the tensor's principal value of largest size. A coupling is the size of eQVzz/h, for the isotope's tabulated quadrupole moment Q (Stone, IAEA, INDC(NDS)-0833, 2021).", "The remaining notes are on the crystal's structure and ground state.", "r²SCAN puts Cu's and Ag's filled d levels too high, so such a compound's gap is typically 1 to 2 eV too narrow, and can close."], "values": {"sites": {"Li": {"Vzz_1e21_V_per_m2": -0.006, "asymmetry": 0.0, "isotope": "7Li", "quadrupole_coupling_size_MHz": 0.0058, "highest_NQR_line_MHz": 0.0029}, "Ag": {"Vzz_1e21_V_per_m2": 2.23, "asymmetry": 0.0}, "Cl": {"Vzz_1e21_V_per_m2": -3.35, "asymmetry": 0.39, "Vzz_axis": "at 32° to its shortest bond (to Li)", "isotope": "35Cl", "quadrupole_coupling_size_MHz": 6.62, "highest_NQR_line_MHz": 3.39}}}, "structure": {"cell": {"a": 5.793, "c": 11.072}, "sites": [["Li", "4a", 0, 0, 0], ["Ag", "4b", 0, 0, 0.5], ["Cl", "8d", 0.2148, 0.25, 0.125]], "relaxed_in": "r²SCAN", "starting_structure": "a calculated one from the Open Quantum Materials Database"}, "ground_state": {"method": "r²SCAN", "program": "dft", "energy_above_hull_meV_per_atom": 24, "magnetic_order": "none"}, "notes_on_the_results": {"notes": ["By Löwdin's projections, Cl's p orbital along the axis of Vzz holds 1.93 electrons, and the two across it 1.89 each on average. These counts move charge from anions to cations, so they compare only between sites with like neighbours, and to about 0.03 electron. In our tests an imbalance of under 0.2 electron followed the gradient poorly."]}, "run_times": {"this_property": ["r²SCAN single point with electric field gradients (8 atoms, 200 k-points): 11 s on 4 vCPUs (Intel Xeon).", "r²SCAN single point (8 atoms, 200 k-points): 14 s on 4 vCPUs (Intel Xeon).", "Together these used 1.7 vCPU-minutes."]}}